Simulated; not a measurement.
{"formula": "CsBaLaCl6", "space_group": "P-31c", "property": "band gap", "method": {"name": "HSE06, without phonons or spin–orbit coupling, but for the values that name the coupling", "program": "dft"}, "notes": ["HSE06's band edges were sought on its k-mesh, at points where the ground state's bands lie at or near their edges, and where its own levels pointed to a narrower gap. So a place that symmetry doesn't fix is usually taken from those bands, and is only rough.", "Coordinates of k are in the reciprocal axes of the conventional cell."], "structure": {"cell": {"a": 7.902, "c": 13.041}, "sites": [["Cs", "2b", 0, 0, 0], ["Ba", "2c", "1/3", "2/3", 0.25], ["La", "2d", "2/3", "1/3", 0.25], ["Cl", "12i", 0.0251, 0.3887, 0.6311]], "relaxed_in": "r²SCAN+rVV10", "starting_structure": "a calculated one from the Alexandria database"}, "values": {"band_gap_eV": 6.76, "gap_type": "indirect, but nearly direct", "valence_top_at": "near k = (0.51, −0.24, 0.31)", "conduction_bottom_at": "M", "least_direct_gap_eV": 6.77, "least_direct_gap_at": "M", "band_gap_with_spin_orbit_eV": 6.69}, "ground_state": {"method": "r²SCAN+rVV10", "program": "dft", "energy_above_hull_meV_per_atom": 125, "band_gap_eV": 5.34, "magnetic_order": "none"}, "notes_on_the_results": {"notes": ["At their nearest, the two edges' k-points lie 0.26 Å⁻¹ apart.", "The gap with spin–orbit coupling is HSE06's, less the 0.07 eV that the coupling takes from the gap in r²SCAN on this structure."], "on_the_method": {"known_error": "In our tests on 19 halides to which it gave over 6 eV, HSE06 was 2 eV narrower than the measured gap on average."}}, "run_times": {"this_property": ["HSE06 single point with band energies (18 atoms, 12 k-points, bands at 5 k-points): 58 s on 16 vCPUs (Intel Xeon).", "r²SCAN single point, 2 runs (18 atoms): 16 s (18 k-points) and 38 s (75 k-points) on 4 vCPUs (Intel Xeon).", "r²SCAN single point with band energies, 3 runs (18 atoms, 18 k-points): from 14 s (bands at 15 k-points) to 23 s (bands at 27 k-points) on 16 vCPUs (Intel Xeon), summing to 60 s.", "r²SCAN+SOC single point with band energies (18 atoms, 18 k-points, with a search for the band edges over many further k-points): 11 s on 16 vCPUs (AMD EPYC).", "Together these used 38 vCPU-minutes.", "Of these, the runs added for a study of the band edges with spin–orbit coupling (methods run: r²SCAN, r²SCAN+SOC) used 23 vCPU-minutes.", "A calculation may also rest on runs that weren't added for it."]}}